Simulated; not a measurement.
{"formula": "IrCuZn4", "space_group": "Cmcm", "property": "optical response and colour of a metal", "method": {"name": "r²SCAN", "program": "dft", "known_error": "In our tests on 21 metals, its reflectance near 633 nm missed the measured one by 4 percentage points in the median, but by 19 to 28 in copper, TiN and AuAl₂, and in an earlier test by 38 in VN."}, "notes": ["The spectrum is that of independent particles, without local fields or spin–orbit coupling. The free electrons' damping isn't calculated, but taken as 0.1 eV. The transitions between bands are smeared by 0.1 eV, and their lifetimes, which would smooth peaks and dips, are left out.", "A reflectance is a flat surface's at normal incidence, and the colour is that of its mirror reflection in daylight. They and ε are means over polarisations. The film is free-standing and has that mean ε, and the sunlight is AM1.5G. The sphere is far smaller than the wavelength, and a value for a range is a mean over photon energy.", "The lowest plasmon is taken as the first energy at which ε₁ rises through zero with an ε₂ under 2, or under 5 if that zero is sharp. The strongest peak of energy loss can lie far higher. Over 8 eV ε₁ often grazes zero, so the plasmon can be many eV wide, and another zero could have counted. Its energy hasn't been tested against measurement."], "caution": "The crystal's structure or ground state is in some doubt; see the notes after the results.", "values": {"unscreened_plasma_energy_of_free_electrons_eV": 4.67, "least_unscreened_plasma_energy_over_polarisations_eV": 3.78, "polarisation_of_plasmon_and_onset": "along a", "lowest_plasmon_eV": 14.82, "interband_onset_eV": null, "reflectance_percent": {"450 nm": 47, "550 nm": 54, "633 nm": 56, "650 nm": 56}, "permittivity_at_633_nm": {"ε1": -0.39, "ε2": 23}, "interband_ε2": {"0.5 eV": 32, "0.75 eV": 36, "1 eV": 32, "1.25 eV": 25, "1.5 eV": 24, "2 eV": 22, "3 eV": 12, "5 eV": 11}, "plasmonic_quality_−ε1/ε2_at_633_nm": 0.02, "colour_CIELAB": {"L*": 78, "a*": 0, "b*": 7, "C*": 7}, "sunlight_absorbed_by_an_opaque_piece_percent": 43, "daylight_through_a_10_nm_film_percent": 24, "width_of_hyperbolic_range_eV": 0.0, "absorption_of_a_small_sphere_in_water_um2_per_um3": {"400 to 700 nm": 16, "700 to 1350 nm": 5.2}, "mean_interband_ε2_from_800_to_2500_nm": 31}, "structure": {"cell": {"a": 4.125, "b": 9.4, "c": 8.202}, "sites": [["Ir", "4c", 0, 0.1684, 0.25], ["Cu", "4c", 0, 0.8483, 0.25], ["Zn", "4a", 0, 0, 0], ["Zn", "4c", 0, 0.4853, 0.25], ["Zn", "8f", 0, 0.3255, 0.5224]], "relaxed_in": "r²SCAN", "starting_structure": "a calculated one from the Alexandria database"}, "ground_state": {"method": "r²SCAN", "program": "dft", "energy_above_hull_meV_per_atom": 45, "magnetic_order": "none"}, "notes_on_the_results": {"notes": ["The free electrons' plasma energy is 4.67 eV (5.6 along a, 3.8 along b and 4.5 along c). The plasmon is given for light polarised along a, where the crystal conducts best. That polarisation's ε₁ first rises through zero at 2.56 eV, but with an ε₂ of 9.8 that is too damped to count as a plasmon. The lowest zero that is sharp, or has little loss, is the plasmon at 14.82 eV.", "Up to 8 eV, the mean ε₂ of the transitions between bands has a local peak of 39 at 0.7 eV. For light polarised along a, the ε₂ of the transitions between bands is already over 1 at 0.3 eV, the lowest energy that is looked at, so no onset is given. A clear window, in which it stays under 1 just above the plasmon, is looked for only where the plasmon lies under 5 eV.", "At 633 nm, by axis, ε is −3.8 + 17i along a, 6.6 + 20i along b and −4.0 + 32i along c. Depending on the polarisation, it reflects 56% along a, 50% along b and 63% along c, a contrast of 13 points.", "The absorption of a small sphere of it in water has no strong, clear peak between 0.5 and 5 eV, but rises to 50 μm² per μm³ by 5 eV. The sphere's plasmon needs ε₁ near −3.5 and a small ε₂.", "From 0.67 eV to 3.19 eV, ε₁ is negative for one polarisation and positive for another, and that is the widest of several such stretches. But to count as hyperbolic it has to be larger in size than ε₂ in both, and no such range is 0.05 eV wide. Within that stretch it comes nearest at 0.85 eV, where ε is −16 + 32i along a, 11 + 29i along b and −17 + 54i along c.", "The remaining notes are on the crystal's structure and ground state.", "The crystal's relaxation moved far from the starting structure."]}, "run_times": {"this_property": ["r²SCAN single point with independent-particle optics (12 atoms, 432 k-points, 216-point k-mesh for the optics, 147 bands, k·p interpolation between the k-points): 1.8 min on 4 vCPUs (AMD EPYC)."]}}